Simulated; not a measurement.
{"title": "The residual resistivity of Ir (fcc) with I on sites of Ir, 5.8 for each 100 of all its sites", "composition, at.%": {"Ir": 94.2, "I": 5.8}, "the perfect crystal": "Ir (fcc), Fm-3m (225)", "series": ["The residual resistivity of Ir (fcc) with I on sites of Ir", "The residual resistivity of Ir (fcc) with defects, about 6 for each 100 of all the crystal's sites", "The residual resistivity of metals with I on sites of the host, about 6 for each 100 of all the crystal's sites"], "method": "The Kubo–Greenwood formula, summed by our own script on the levels and velocities of plane-wave PAW DFT in VASP 6.6.1, in r²SCAN, PBEsol and LDA, all on structures that PBEsol relaxed at 400 eV on 2×2×2 k-points. Each method has one self-consistent run on each cell, on 8 other inequivalent k-points, at 400 eV, with a Gaussian smearing of 0.1 eV and the PBE PAW datasets I and Ir. The runs have no spin, and no moments were tried. A periodic cell conducts perfectly by itself, so each one's conductivity, as a mean over directions, was summed with an added scattering rate η of 0.1 to 0.5 eV (a Lorentzian's half width), and fitted to 1/(ρ + aη) + cη. The result is the cells' mean ρ, and the extrapolation is our own. The atoms are at rest, so it leaves out phonons, as well as grain boundaries, surfaces, spin–orbit coupling and localisation beyond the cell.", "structures found by": "Three supercells of different shapes each had 208 Ir sites. In each, 12 random Ir atoms were replaced by I. Each cell was shaken and relaxed on the learned potential PET-MAD, and PBEsol then relaxed its atoms and its cell. The disorder is frozen in, and wasn't annealed. We didn't calculate whether the crystal would hold so much, or would hold it in this form, so a real film may instead have other defects, clusters or a second phase.", "our tests": "We compared about 680 of our results with about 3 defects for each 100 sites, in PBEsol, with the dilute limit by another method and program, which they needn't match exactly. In hosts with ample carriers, about 530 defects with no spin gave a median of 0.99 times that limit, with four fifths between 0.78 and 1.22 times, and all between 0.3 and 2.5. Another 70 weak scatterers, whose limit is under 5 µΩ·cm, gave 0.8 to 2.3 times, and 34 that were run with spin 0.2 to 1.9. In semimetals and other hosts with few carriers, 46 gave 0.1 to 3.3 times. That leaves out the cases that we call unresolved and ten whose guests lay in another place, and no larger amount was compared. The functionals share these errors, so their spread is no bound on them.", "lab check": "This method narrowly passed its lab check on crystals. r²SCAN (or PBEsol, for three with moments) was off by a factor of 1.32 on average, where our limit for passing is 1.35, against the measured residual resistivities of 21 crystals with 2 to 26% of vacancies or solutes. It gave 0.6 to 1.3 times the measured value, but 3.5 times for one nitride whose perfect crystal is unstable. It put in the right order all ten pairs that differ only in amount, and whose measured values differ by over 20%. None had interstitials or exchanged atoms, and none was of NiAl, TiN, Ru, Mo, Rh or Ir.", "results": {"r²SCAN": {"the residual resistivity, in µΩ·cm": 30.6, "the same from each cell alone, µΩ·cm": [31.1, 30.4, 30.4], "the same from η of 0.2 to 0.6 eV, µΩ·cm": 30.9, "the same for the perfect crystal, which should give zero, µΩ·cm": 0.1, "states at the Fermi level, per eV and atom": 0.9, "the perfect crystal's states there": 0.81}, "PBEsol": {"the residual resistivity, in µΩ·cm": 30.0, "the same from each cell alone, µΩ·cm": [30.2, 29.9, 30.0], "the same from η of 0.2 to 0.6 eV, µΩ·cm": 30.4, "the same for the perfect crystal, which should give zero, µΩ·cm": 0.1, "states at the Fermi level, per eV and atom": 0.94, "the perfect crystal's states there": 0.84}, "LDA": {"the residual resistivity, in µΩ·cm": 29.8, "the same from each cell alone, µΩ·cm": [29.9, 29.7, 29.8], "the same from η of 0.2 to 0.6 eV, µΩ·cm": 30.1, "the same for the perfect crystal, which should give zero, µΩ·cm": 0.1, "states at the Fermi level, per eV and atom": 0.94, "the perfect crystal's states there": 0.84}}, "the methods' range, as % of their mean": 3, "the resistivity over the number of defects for each 100 of all the sites, µΩ·cm": {"r²SCAN": 5.3, "PBEsol": 5.2, "LDA": 5.2}, "each element's rough share of the states at the Fermi level within the atoms' spheres, in r²SCAN, %": {"Ir": 98, "I": 2}, "the relaxed cells, in PBEsol": {"density, g/cm³": 21.5, "the perfect crystal's density, g/cm³": 22.6, "swelling over the perfect crystal with as many sites, % by volume (unsure by 0.5 points or more)": 3.3, "the largest principal strain of any cell against the perfect crystal, at equal volumes, % (unsure by up to 2 points)": 0.1, "rms move of the atoms from their sites, Å": 0.08, "shortest and typical distance from an atom of the first element to the nearest of the second, Å": {"I–I": [3.09, 3.54], "I–Ir": [2.6, 2.69], "Ir–Ir": [2.62, 2.68]}}, "the first cell": {"vectors, Å": [[3.876, -9.683, 9.689], [3.871, -7.755, -11.633], [13.561, 5.813, 0.006]], "atoms, Å": [["I", 17.54, -11.65, -1.89], ["I", 9.67, -7.75, -5.83], ["I", 11.51, -11.57, -0.22], ["I", 15.57, -7.7, -0.06], ["I", 13.71, -11.49, 2.06], ["I", 7.68, -4.09, -7.67], ["I", 5.83, -9.72, -3.89], ["I", 15.45, 0.06, -3.84], ["I", 15.46, 0.01, -0.04], ["I", 7.76, -1.97, -1.92], ["I", 7.59, -3.82, 3.77], ["I", 9.81, -3.94, 5.92], ["Ir", 17.43, -3.88, -9.68], ["Ir", 17.43, -5.83, -7.76], ["Ir", 17.46, -7.73, -5.85], ["Ir", 15.56, -11.63, -3.89], ["Ir", 17.44, -9.62, -3.95], ["Ir", 19.39, -7.75, -3.91], ["Ir", 15.49, -13.62, -1.98], ["Ir", 19.41, -9.64, -1.95], ["Ir", 11.66, -5.83, -9.69], ["Ir", 13.57, -3.94, -9.65], ["Ir", 15.56, -1.96, -9.63], ["Ir", 9.63, -9.68, -7.83], ["Ir", 11.69, -7.78, -7.82], ["Ir", 13.59, -5.85, -7.73], ["Ir", 15.49, -3.91, -7.79], ["Ir", 9.65, -11.63, -5.76], ["Ir", 11.63, -9.66, -5.77], ["Ir", 13.55, -7.76, -5.83], ["Ir", 15.49, -5.82, -5.82], ["Ir", 17.4, -3.89, -5.88], ["Ir", 9.68, -13.61, -3.89], ["Ir", 11.57, -11.63, -3.83], ["Ir", 13.55, -9.63, -3.86], ["Ir", 15.48, -7.75, -3.88], ["Ir", 17.4, -5.86, -3.9], ["Ir", 9.66, -15.52, -1.95], ["Ir", 11.62, -13.64, -1.98], ["Ir", 13.63, -11.64, -2.0], ["Ir", 15.46, -9.67, -2.0], ["Ir", 17.48, -7.77, -1.99], ["Ir", 15.49, -11.61, -0.03], ["Ir", 17.5, -9.67, 0.06], ["Ir", 19.36, -7.76, 0.03], ["Ir", 5.76, -7.77, -9.74], ["Ir", 7.73, -5.87, -9.77], ["Ir", 9.77, -3.95, -9.79], ["Ir", 5.8, -9.68, -7.74], ["Ir", 7.67, -7.73, -7.83], ["Ir", 9.76, -5.82, -7.8], ["Ir", 11.68, -3.93, -7.77], ["Ir", 13.56, -1.95, -7.77], ["Ir", 15.52, 0.0, -7.72], ["Ir", 5.79, -11.7, -5.89], ["Ir", 7.73, -9.74, -5.86], ["Ir", 11.69, -5.77, -5.81], ["Ir", 13.6, -3.88, -5.82], ["Ir", 15.5, -2.0, -5.87], ["Ir", 7.74, -11.68, -3.89], ["Ir", 9.65, -9.73, -3.83], ["Ir", 11.63, -7.7, -3.86], ["Ir", 13.57, -5.8, -3.88], ["Ir", 15.53, -3.87, -3.92], ["Ir", 7.73, -13.58, -1.97], ["Ir", 9.58, -11.67, -1.96], ["Ir", 11.62, -9.62, -1.98], ["Ir", 13.52, -7.67, -1.96], ["Ir", 15.5, -5.76, -1.99], ["Ir", 17.41, -3.89, -1.89], ["Ir", 7.72, -15.52, -0.01], ["Ir", 9.57, -13.59, -0.04], ["Ir", 13.56, -9.62, -0.03], ["Ir", 17.49, -5.77, 0.02], ["Ir", 15.54, -9.64, 1.97], ["Ir", 17.51, -7.71, 2.02], ["Ir", 3.88, -7.77, -7.74], ["Ir", 5.75, -5.85, -7.82], ["Ir", 5.81, -7.74, -5.87], ["Ir", 7.7, -5.85, -5.76], ["Ir", 9.73, -3.93, -5.72], ["Ir", 11.71, -1.99, -5.76], ["Ir", 13.55, -0.01, -5.84], ["Ir", 7.74, -7.71, -3.79], ["Ir", 9.71, -5.77, -3.78], ["Ir", 11.64, -3.9, -3.84], ["Ir", 13.55, -1.99, -3.85], ["Ir", 5.82, -11.68, -1.9], ["Ir", 7.79, -9.67, -1.88], ["Ir", 9.68, -7.73, -1.94], ["Ir", 11.64, -5.83, -1.92], ["Ir", 13.56, -3.89, -1.92], ["Ir", 15.5, -2.08, -1.93], ["Ir", 7.74, -11.63, 0.01], ["Ir", 9.66, -9.63, 0.05], ["Ir", 11.63, -7.74, 0.02], ["Ir", 13.52, -5.78, 0.02], ["Ir", 15.48, -3.9, 0.06], ["Ir", 7.75, -13.56, 1.94], ["Ir", 9.59, -11.58, 1.99], ["Ir", 11.57, -9.59, 1.99], ["Ir", 13.52, -7.74, 1.99], ["Ir", 15.5, -5.77, 2.0], ["Ir", 17.45, -3.87, 1.95], ["Ir", 13.54, -9.61, 3.94], ["Ir", 15.51, -7.72, 3.87], ["Ir", 17.44, -5.8, 3.89], ["Ir", 3.91, -5.82, -5.85], ["Ir", 5.74, -3.82, -5.77], ["Ir", 7.7, -1.89, -5.7], ["Ir", 3.87, -7.75, -3.88], ["Ir", 5.79, -5.83, -3.88], ["Ir", 7.73, -3.91, -3.91], ["Ir", 9.73, -1.93, -3.91], ["Ir", 11.64, 0.0, -3.89], ["Ir", 13.51, 1.99, -3.87], ["Ir", 5.81, -7.71, -1.87], ["Ir", 7.74, -5.79, -1.92], ["Ir", 9.73, -3.89, -1.9], ["Ir", 11.61, -1.93, -1.94], ["Ir", 13.44, -0.01, -1.93], ["Ir", 5.85, -9.69, 0.0], ["Ir", 7.73, -7.74, -0.01], ["Ir", 9.7, -5.81, 0.0], ["Ir", 11.62, -3.88, -0.01], ["Ir", 13.52, -1.99, 0.0], ["Ir", 5.83, -11.59, 1.93], ["Ir", 7.72, -9.65, 1.95], ["Ir", 9.67, -7.74, 1.93], ["Ir", 11.63, -5.81, 1.95], ["Ir", 13.58, -3.88, 1.93], ["Ir", 15.5, -1.99, 1.99], ["Ir", 7.71, -11.59, 3.88], ["Ir", 9.67, -9.67, 3.89], ["Ir", 11.61, -7.72, 3.9], ["Ir", 13.58, -5.81, 3.88], ["Ir", 15.5, -3.87, 3.92], ["Ir", 13.6, -7.76, 5.82], ["Ir", 15.49, -5.77, 5.8], ["Ir", 17.45, -3.87, 5.8], ["Ir", 5.85, -13.51, 3.86], ["Ir", 3.89, -3.83, -3.85], ["Ir", 5.75, -1.89, -3.88], ["Ir", 7.73, 0.06, -3.88], ["Ir", 3.96, -5.83, -1.93], ["Ir", 5.77, -3.9, -1.93], ["Ir", 9.75, 0.05, -1.94], ["Ir", 11.64, 1.97, -1.94], ["Ir", 13.55, 3.89, -1.94], ["Ir", 3.92, -7.8, 0.01], ["Ir", 5.81, -5.8, 0.04], ["Ir", 7.75, -3.91, 0.07], ["Ir", 9.76, -1.93, 0.04], ["Ir", 11.63, 0.0, 0.03], ["Ir", 13.54, 1.96, 0.01], ["Ir", 5.81, -7.76, 1.95], ["Ir", 7.75, -5.88, 1.92], ["Ir", 9.75, -3.88, 1.91], ["Ir", 11.66, -1.94, 1.96], ["Ir", 13.52, -0.01, 1.98], ["Ir", 5.8, -9.68, 3.88], ["Ir", 7.74, -7.74, 3.88], ["Ir", 9.7, -5.88, 3.84], ["Ir", 11.67, -3.86, 3.83], ["Ir", 13.56, -1.93, 3.88], ["Ir", 15.51, -0.03, 3.83], ["Ir", 5.81, -11.59, 5.79], ["Ir", 7.73, -9.67, 5.82], ["Ir", 9.68, -7.73, 5.81], ["Ir", 11.68, -5.86, 5.8], ["Ir", 13.56, -3.86, 5.82], ["Ir", 15.49, -1.94, 5.8], ["Ir", 11.64, -7.78, 7.74], ["Ir", 13.57, -5.86, 7.7], ["Ir", 15.54, -3.86, 7.7], ["Ir", 1.94, -3.73, -1.94], ["Ir", 3.88, -1.91, -1.94], ["Ir", 5.76, 0.06, -1.94], ["Ir", 3.88, -3.83, -0.02], ["Ir", 5.78, -1.91, 0.03], ["Ir", 7.76, 0.06, 0.01], ["Ir", 9.7, 1.95, -0.01], ["Ir", 11.65, 3.85, -0.01], ["Ir", 3.89, -5.83, 1.97], ["Ir", 5.74, -3.9, 1.87], ["Ir", 7.77, -1.88, 1.86], ["Ir", 9.72, 0.03, 1.89], ["Ir", 11.63, 1.94, 1.93], ["Ir", 3.86, -7.77, 3.87], ["Ir", 5.77, -5.86, 3.9], ["Ir", 9.74, -1.85, 3.83], ["Ir", 11.62, 0.03, 3.89], ["Ir", 5.78, -7.78, 5.81], ["Ir", 7.7, -5.91, 5.85], ["Ir", 11.67, -1.88, 5.8], ["Ir", 5.79, -9.69, 7.75], ["Ir", 7.71, -7.78, 7.75], ["Ir", 9.67, -5.88, 7.79], ["Ir", 1.92, -1.93, 0.02], ["Ir", 3.85, -0.02, -0.03], ["Ir", 5.79, 1.88, 0.0], ["Ir", 1.94, -3.83, 1.99], ["Ir", 3.83, -1.93, 1.94], ["Ir", 5.81, 0.0, 1.94], ["Ir", 3.88, -3.89, 3.87], ["Ir", 3.86, -5.83, 5.81], ["Ir", 3.87, -7.75, 7.74], ["Ir", 17.42, -3.87, 9.68]]}, "run_times": ["relaxations with the learned potential PET-MAD, and not DFT, 4 runs (208 atoms): 32 to 43 s each on 4 vCPUs (AMD EPYC).", "PBEsol relaxation, in VASP, 4 runs (208 atoms): 1,807 to 5,861 s each on 32 vCPUs (AMD EPYC).", "r²SCAN single point with optical matrix elements, in VASP, 6 runs (208 atoms): 3,081 to 6,434 s each on 32 vCPUs (AMD EPYC, Intel Xeon).", "PBEsol single point with optical matrix elements, in VASP, 6 runs (208 atoms): 2,370 to 5,372 s each on 32 vCPUs (AMD EPYC, Intel Xeon).", "LDA single point with optical matrix elements, in VASP, 6 runs (208 atoms): 1,721 to 6,837 s each on 32 vCPUs (AMD EPYC, Intel Xeon)."]}